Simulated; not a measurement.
{"formula": "CeHBr2", "space_group": "R3m", "property": "orbital make-up of the electronic states", "method": {"name": "r²SCAN+rVV10, with Löwdin's projections of the states", "program": "our DFT code", "known_error": "In our tests on 61 crystals, our DFT code and VASP agreed within 0.05 eV on a centre and 1 point on a share nine times in ten, but another choice of orbitals often changes a share by 10 to 60% of itself, and typically moves a centre by 0.1 eV, or by 0.3 for an early metal's d and 0.7 for a metal's p."}, "notes": ["Our DFT code projects the states on free atoms' orbitals, made orthogonal by Löwdin's method, and our own script averages over energy, so counts and shares are approximate.", "A shell's centre is the mean energy of the middle 80% of its filled states, over all its element's atoms, and its marks are the means around their 10% and 90% points. Its count includes its share of the bonds, so a formally empty shell has one too.", "Energies are from the valence-band top, and states are counted down to −12 eV, or −17 for Ce 5d and Br 4p. A shell may have gaps between its marks, so its centre is a mean and needn't be a level. Weight in a distant band can pull a mark far out, and the centre too.", "The shares of the highest filled and the lowest empty state are means over any states that are degenerate with them. Those within 0.3 eV can differ, since a flatter band nearby can outweigh that state.", "The rest of the states lies in shells that aren't named, such as most elements' outer s, or in no orbital, as between the atoms. Most metals' empty p shells aren't projected on, so their neighbours' counts and shares take in part of that weight.", "The d shell of Ce is wide enough to take in part of the neighbours' states, so its weight in the filled states can be too high.", "These states are calculated without spin–orbit coupling, which would split Br 4p and Ce 4f.", "The remaining notes are on the crystal's structure and ground state.", "r²SCAN leaves the 4f electron of trivalent Ce at the Fermi level, which can make an insulator a metal. A partly filled 4f shell has several states in r²SCAN, and a calculation can end in one that is up to 0.1 eV per atom above the lowest.", "r²SCAN+rVV10 can choose the wrong magnetic order, or give one to a crystal that really has none."], "caution": "The crystal's structure or ground state is in some doubt; see the notes after the results.", "values": {"filled_shells": {"Ce 5d": {"electrons_per_atom": 1.8, "centre_eV": null, "lower_mark_eV": null, "upper_mark_eV": -2.6}, "Ce 4f": {"electrons_per_atom": 1.2, "centre_eV": -0.25, "lower_mark_eV": -2.9, "upper_mark_eV": 0.0}, "H 1s": {"electrons_per_atom": 1.1, "centre_eV": -3.34, "lower_mark_eV": -5.1, "upper_mark_eV": -2.4}, "Br 4p": {"electrons_per_atom": 5.3, "centre_eV": -3.65, "lower_mark_eV": -4.7, "upper_mark_eV": -2.8}}, "shares_within_0.3_eV_of_the_valence_band_top_percent": {"Ce 4f": 98, "Br 4p": 1}, "shares_within_0.3_eV_of_the_conduction_band_bottom_percent": {"Ce 4f": 97, "Ce 5d": 1, "Br 4p": 1}, "shares_of_the_highest_filled_state_percent": {"Ce 4f": 99}, "shares_of_the_lowest_empty_state_percent": {"Ce 4f": 97, "Ce 5d": 2, "Br 4p": 1, "the rest": 1}}, "structure": {"cell": {"a": 4.033, "c": 20.999}, "sites": [["Ce", "3a", 0, 0, 0], ["H", "3a", 0, 0, 0.3333], ["Br", "3a", 0, 0, 0.5741], ["Br", "3a", 0, 0, 0.7592]], "relaxed_in": "r²SCAN+rVV10", "starting_structure": "a calculated one from the Open Quantum Materials Database"}, "ground_state": {"method": "r²SCAN+rVV10", "program": "our DFT code", "energy_above_hull_meV_per_atom": 0, "magnetic_order": "antiferromagnetic", "kind_of_order_is_decided_in_this_method": false}, "notes_on_the_results": {"notes": ["Part of Ce 5d lies far down, among the s bands, which pull its lower mark down to −10.2 eV, and can pull its centre too, which comes out at −3.89 eV, so neither is given as a value.", "The remaining notes are on the crystal's structure and ground state.", "The magnetic order is undecided, since the states that were compared may fill their orbitals differently.", "Beside the open 4f shell of trivalent Ce, the gap in r²SCAN+rVV10 usually opens at the 4f levels, and one of this size was typically a third of HSE06's in our tests."]}, "run_times": {"this_property": ["Our DFT code, r²SCAN+rVV10 single point with density of states (16 atoms, 100 k-points, 504-point k-mesh for the density of states, spin-polarised): 6.5 min on 16 vCPUs (AMD EPYC)."]}}